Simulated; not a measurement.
{"formula": "PdCuP", "space_group": "F-43m", "property": "orbital make-up of the electronic states", "method": {"name": "r²SCAN, with Löwdin's projections of the states", "program": "our DFT code", "known_error": "In our tests on 61 crystals, our DFT code and VASP agreed within 0.05 eV on a centre and 1 point on a share nine times in ten, but another choice of orbitals often changes a share by 10 to 60% of itself, and typically moves a centre by 0.1 eV, or by 0.3 for an early metal's d and 0.7 for a metal's p."}, "notes": ["Our DFT code projects the states on free atoms' orbitals, made orthogonal by Löwdin's method, and our own script averages over energy, so counts and shares are approximate.", "A shell's centre is the mean energy of the middle 80% of its filled states, over all its element's atoms, and its marks are the means around their 10% and 90% points. Its count includes its share of the bonds, so a formally empty shell has one too.", "Energies are from the Fermi level, and states are counted down to −12 eV, or −17 for P 3p. A shell may have gaps between its marks, so its centre is a mean and needn't be a level. Weight in a distant band can pull a mark far out, and the centre too.", "Densities of states are of both spins, and are converged to about 5%, except beside narrow peaks and in dips. Those at the Fermi level are averaged over about 0.1 eV, so beside a steep edge they take in its tail.", "The rest of the states lies in shells that aren't named, such as most elements' outer s, or in no orbital, as between the atoms. Most metals' empty p shells aren't projected on, so their neighbours' counts and shares take in part of that weight."], "values": {"filled_shells": {"Pd 4d": {"electrons_per_atom": 9.1, "centre_eV": -3.81, "lower_mark_eV": -6.1, "upper_mark_eV": -1.5}, "Cu 3d": {"electrons_per_atom": 9.7, "centre_eV": -3.35, "lower_mark_eV": -4.9, "upper_mark_eV": -2.2}, "P 3p": {"electrons_per_atom": 3.9, "centre_eV": -4.84, "lower_mark_eV": -7.0, "upper_mark_eV": -0.6}}, "states_at_the_fermi_level_per_eV_per_atom": 0.48, "mean_states_per_eV_per_atom_in_ranges_from_the_fermi_level": {"−1.5 to 0 eV": 0.57, "−0.3 to 0 eV": 0.51, "0 to 0.3 eV": 0.46, "0 to 1.5 eV": 0.38}, "shares_at_the_fermi_level_percent": {"P 3p": 41, "Pd 4d": 30, "Cu 3d": 13, "the rest": 15}, "states_at_the_fermi_level_per_eV_per_atom_of_its_element": {"Pd 4d": 0.44, "Cu 3d": 0.19, "P 3p": 0.59}}, "structure": {"cell": {"a": 5.583}, "sites": [["Pd", "4a", 0, 0, 0], ["Cu", "4b", 0.5, 0.5, 0.5], ["P", "4c", 0.25, 0.25, 0.25]], "relaxed_in": "r²SCAN", "starting_structure": "a calculated one from the Alexandria database"}, "ground_state": {"method": "r²SCAN", "program": "our DFT code", "energy_above_hull_meV_per_atom": 101, "magnetic_order": "none"}, "notes_on_the_results": {"notes": ["Within 1.5 eV of the Fermi level the density of states, per eV and atom and averaged over about 0.1 eV, is highest (0.68) at −0.85 eV. It stays above half of that from −1.48 to +1.23 eV. Within 1.5 eV of the Fermi level it is lowest (0.21) at the upper end of that range."]}, "run_times": {"this_property": ["Our DFT code, r²SCAN single point with density of states (3 atoms, 11×11×11 k-mesh, 20×20×20 k-mesh for the density of states): 23 s on 4 vCPUs (Intel Xeon)."]}}